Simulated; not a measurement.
{"defect": "a vacancy of Ga", "place": "4.9 Å into the In₀.₅Ga₀.₅P from interface 1, the (001) interface of GaAs under In₀.₅Ga₀.₅P", "stack": "In₀.₅Ga₀.₅P on GaAs(001)", "series": ["the Ga vacancy in a stack of In₀.₅Ga₀.₅P on GaAs(001), by its depth at interface 1, the (001) interface of GaAs under In₀.₅Ga₀.₅P"], "model": "The clean cell has 192 atoms and is 11.3 × 11.3 Å in the plane. It repeats 18 Å of GaAs and 16 Å of In₀.₅Ga₀.₅P, with no vacuum. The cell is a coherent (001) superlattice of 18 Å of GaAs and 16 Å of In₀.₅Ga₀.₅P, with GaAs's r²SCAN lattice constant in the plane (a = 5.668 Å). The In₀.₅Ga₀.₅P is compressed by 0.2%. An alloy is ordered, so that each site's four neighbours have their sublattice's mean composition, and its band edges differ somewhat from a random one's. Both interfaces have Ga–P bonds. It was built from the ideal lattices, and r²SCAN relaxed its atoms and its period.", "method": "Plane-wave PAW DFT in our DFT code, with waves that fade out about a cutoff of 510 eV and end at 561, the one k-point (¼, ¼, ¼) and 0.01 eV of Gaussian smearing. The meta-GGA r²SCAN and the screened hybrid HSE06 each relaxed all the atoms, at a fixed lattice. The learned potential PET-MAD, which knows no charge, relaxed 70 starts near this site and proposed 32 forms. Rough neutral single points, and then the relaxed states' orbitals, suggested which charges could be stable with the Fermi level between about -0.4 and 1.5 eV on HSE06's scale below. No charge past ±4 was tried, nor past ±2 in a cell that differs from the clean one only by an O atom or an added H. r²SCAN relaxed the likeliest forms, and some that were built by rule, with the charge +1, 0, −1, −2, −3 or −4. In each charge that it held, it also relaxed any new form among the lowest two that another learned potential found from those forms and 32 or more distortions. That search had two rounds, whose starts and forms are counted together, repeats included. The second had more and other distortions, and handed up to twice as many forms to r²SCAN. In the end each charge's Gaussian was moved across the layers from the defect's centre, by its fitted dipole over that charge and by 4 Å at most. The dipole was fitted again there, and that correction is the one used unless it gave a lower energy. The forms were then ranked again. HSE06 relaxed the lowest of them and further starts, with the charge +1, 0, −1, −2 or −3. Each charge's lowest state was then solved again, in every functional, with a free spin and a search for lower electronic states. A charge counts only if it stays at the defect. Its periodic images are removed by this study's own solution of Komsa and Pasquarello's model, with a Gaussian charge and a fitted dipole between layers of calculated permittivity, lined up at the far atoms. As a check, HSE06 relaxed each state again in a cell of twice the area, without that search. A layer's band edges are calculated apart, in the same functional on a k-mesh, and lined up by the potential at its inner atoms. They are the bulk material's, and lack a thin layer's confinement, though a monolayer's are those of the lone sheet. A crystal's have r²SCAN's shift from spin–orbit coupling, which nothing else has, and a glass's lie in the tails of its bands. No energy has vibrations or temperature.", "known_errors": "Against 10 measured levels of dangling bonds at Si and SiC under SiO₂, HSE06 was 0.58 eV off on average (28% of the gap). That failed our check, as it did no better between like cases than predicting no change. On Si its +1/0 levels were on average 0.31 eV too low (28%), and its 0/−1 levels 0.13 eV too high (12%). On SiC those of a C adatom over a second-layer C, which may not be the measured centre, were 2.01 eV too high (62%). Against 46 measured levels of main-group defects in bulk crystals, placed in the middle of such stacks' channels, HSE06 gave a value for 43, and was 0.13 eV off on average (7% of the gap). That missed our marks, but beat predicting no change between like cases. Against 24 measured levels of transition metals placed likewise, HSE06 was 0.18 eV off on average (13% of the gap). That passed our check. Against 7 measured valence offsets of heterojunctions, HSE06 was 0.12 eV off on average (23% of their size). That missed our marks, but beat predicting no change between like cases. HSE06's isotropic hyperfine couplings were a median of 22% from 9 measured ones. That missed our marks, but beat predicting no change between like cases. A 4×4 k-mesh moved r²SCAN's formation energies of seven defects by up to 0.03 eV (about 1%) in a stack on Si that is 12 Å wide, and a Si vacancy's by 0.18 eV (about 5%) in one of 11 Å. The search for forms had one round unless the method says two, and it can miss a lower one, above all in a glass. After one round, a harder search put some charge over 0.1 eV lower in r²SCAN in 18 of 70 random defects, by 0.55 eV on average (19% of those formation energies) and up to 1.3. After two, a third round did so in 8 of 50 others, by 0.47 eV on average (23% of those formation energies) and up to 1.0. A state with fewer than two unpaired electrons had our DFT code's light search for lower electronic states, and its standard one lowered none of 180 such states. In 139 defects, VASP's r²SCAN levels on the same structures differed by 0.02 eV on average (0.8% of the first layer's HSE06 gap).", "notes": ["In HSE06's charge +1, 0 and −1 a neighbouring P has moved into the vacant site and left its own, which makes another defect. So a level between such a charge and another joins two different defects.", "In charge −1 the atoms ended in different forms in HSE06 and r²SCAN, so part of their difference is one of structure.", "A cell of twice the area moves HSE06's energy of charge +1 by +0.16 eV, so the values aren't converged to better than that.", "In r²SCAN charge −1 has another spin than in HSE06."], "conventions": "Edges, levels and orbitals count from each functional's own valence edge of GaAs, where that layer comes nearest to the defect. A formation energy has the Fermi level there, and exchanges atoms with α-Ga. A solid element has its r²SCAN structure, a dense k-mesh, and no spin unless it's Cr, Mn, Fe, Co or Ni. A hybrid's energy for a metal is a doubtful zero, as the program often warned there of an unstable state, and its search lowered Co and Ni by 0.1 to 0.3 eV an atom. Atoms keep their numbers in the clean stack. The near atoms' places count from the defect's centre, with z across the layers. Each is at its periodic image nearest that, so a bond may cross the cell's edge. An IAO charge is an atom's charge in our DFT code's intrinsic atomic orbitals. A distortion includes any shift of whole layers against each other, which so small a cell can exaggerate.", "the_site_in_the_clean_stack_in_HSE06": {"atoms": [{"atom": "Ga135", "bonds_angstrom": ["P 2.383", "P 2.383", "P 2.384", "P 2.384"], "bond_angles_degrees": [106.3, 107.4, 107.5, 107.8, 114.0, 114.0], "iao_charge": 0.15}], "distances_between_its_neighbours_angstrom": [3.81, 3.84, 3.84, 3.85, 4.0, 4.0]}, "band_edges_eV": {"HSE06": {"GaAs": {"valence": 0.0, "conduction": 1.25}, "In₀.₅Ga₀.₅P": {"valence": -0.36, "conduction": 1.4}}, "HISS": {"GaAs": {"valence": 0.0, "conduction": 1.62}, "In₀.₅Ga₀.₅P": {"valence": -0.39, "conduction": 1.76}}, "TASK": {"GaAs": {"valence": 0.0, "conduction": 1.56}, "In₀.₅Ga₀.₅P": {"valence": -0.33, "conduction": 1.79}}, "r²SCAN": {"GaAs": {"valence": 0.0, "conduction": 0.85}, "In₀.₅Ga₀.₅P": {"valence": -0.31, "conduction": 1.05}}, "G₀W₀ from HSE06, in the bulk crystal, on HSE06's scale, with no like correction to the defect's levels": {"known_error": "G₀W₀'s edges aren't shown to be better than the hybrids'. It has no vertex terms or vibrations, its gap of Si is 1.41 eV, or 26% over the 1.12 measured at room temperature, and a start from r²SCAN made seven crystals' gaps 6 to 15% narrower.", "GaAs": {"valence": -0.58, "conduction": 0.91}, "In₀.₅Ga₀.₅P": {"valence": -0.95, "conduction": 1.04}}}, "lowest held charges as the Fermi level rises through the gap of GaAs": {"HSE06": ["+1", "−3"], "HISS": ["+1", "−3"], "TASK": ["+1", "−2", "−3"], "r²SCAN": ["+1", "−3"]}, "charge_transition_levels": [{"charges": "+1/0", "eV": {"HSE06": 0.97, "HISS": 1.18, "TASK": 0.84, "r²SCAN": 0.7}, "against GaAs": {"in the gap": ["HSE06", "HISS", "TASK", "r²SCAN"]}, "in_HSE06": {"both_charges_can_be_the_lowest": false, "mass_weighted_distortion_angstrom_root_u": 4.8, "from the edges of GaAs, eV": {"over_valence": 0.97, "under_conduction": 0.28}, "from the edges of In₀.₅Ga₀.₅P, eV": {"over_valence": 1.33, "under_conduction": 0.43}, "at the fixed atoms of charge +1": {"vertical_level_eV": 1.4, "relaxation_energy_eV": 0.43}, "at the fixed atoms of charge 0": {"vertical_level_eV": 0.61, "relaxation_energy_eV": 0.36}, "eV in a cell of twice the area": 0.89}}, {"charges": "+1/−3", "eV": {"HSE06": 0.77, "HISS": 0.93, "TASK": 0.62, "r²SCAN": 0.51}, "against GaAs": {"in the gap": ["HSE06", "HISS", "TASK", "r²SCAN"]}, "in_HSE06": {"both_charges_can_be_the_lowest": true, "mass_weighted_distortion_angstrom_root_u": 17.2, "note": "The two charges differ in their bonds, so the distortion and any relaxation energy include that rebonding, which may have a barrier.", "from the edges of GaAs, eV": {"over_valence": 0.77, "under_conduction": 0.48}, "from the edges of In₀.₅Ga₀.₅P, eV": {"over_valence": 1.12, "under_conduction": 0.64}, "eV in a cell of twice the area": 0.72}}, {"charges": "0/−1", "eV": {"HSE06": 1.08, "HISS": 1.35, "TASK": 1.07, "r²SCAN": 0.81}, "against GaAs": {"in the gap": ["HSE06", "HISS", "TASK", "r²SCAN"]}, "in_HSE06": {"both_charges_can_be_the_lowest": false, "mass_weighted_distortion_angstrom_root_u": 7.5, "note": "The two charges differ in their bonds, so the distortion and any relaxation energy include that rebonding, which may have a barrier.", "from the edges of GaAs, eV": {"over_valence": 1.08, "under_conduction": 0.17}, "from the edges of In₀.₅Ga₀.₅P, eV": {"over_valence": 1.43, "under_conduction": 0.32}, "at the fixed atoms of charge 0": {"vertical_level_eV": 1.47, "relaxation_energy_eV": 0.39}, "at the fixed atoms of charge −1": {"vertical_level_eV": 0.74, "relaxation_energy_eV": 0.34}, "eV in a cell of twice the area": 1.07}}, {"charges": "−1/−2", "eV": {"HSE06": 0.39, "HISS": 0.38, "TASK": -0.07, "r²SCAN": 0.04}, "against GaAs": {"in the gap": ["HSE06", "HISS", "r²SCAN"], "under the valence edge": ["TASK"]}, "in_HSE06": {"both_charges_can_be_the_lowest": false, "mass_weighted_distortion_angstrom_root_u": 18.4, "note": "The two charges differ in their bonds, so the distortion and any relaxation energy include that rebonding, which may have a barrier.", "from the edges of GaAs, eV": {"over_valence": 0.39, "under_conduction": 0.86}, "from the edges of In₀.₅Ga₀.₅P, eV": {"over_valence": 0.75, "under_conduction": 1.01}, "at the fixed atoms of charge −2": {"vertical_level_eV": 0.08, "relaxation_energy_eV": 0.31}, "eV in a cell of twice the area": 0.41}}, {"charges": "−2/−3", "eV": {"HSE06": 0.63, "HISS": 0.8, "TASK": 0.64, "r²SCAN": 0.49}, "against GaAs": {"in the gap": ["HSE06", "HISS", "TASK", "r²SCAN"]}, "in_HSE06": {"both_charges_can_be_the_lowest": false, "mass_weighted_distortion_angstrom_root_u": 2.3, "from the edges of GaAs, eV": {"over_valence": 0.63, "under_conduction": 0.62}, "from the edges of In₀.₅Ga₀.₅P, eV": {"over_valence": 0.98, "under_conduction": 0.77}, "at the fixed atoms of charge −2": {"vertical_level_eV": 0.79, "relaxation_energy_eV": 0.16}, "at the fixed atoms of charge −3": {"vertical_level_eV": 0.5, "relaxation_energy_eV": 0.13}, "eV in a cell of twice the area": 0.53}}], "U = E(q+1) + E(q−1) − 2E(q), in eV, by q": {"0": {"HSE06": 0.11, "HISS": 0.16, "TASK": 0.23, "r²SCAN": 0.11}, "−1": {"HSE06": -0.69, "HISS": -0.97, "TASK": -1.15, "r²SCAN": -0.76}, "−2": {"HSE06": 0.24, "HISS": 0.42, "TASK": 0.72, "r²SCAN": 0.44}}, "charge_states": [{"charge": "+1", "formation_energy_eV": {"HSE06": 2.83, "HISS": 3.18, "r²SCAN": 3.02}, "in_HSE06": {"net_spin_moment_mu_B": 0, "atoms": [{"atom": "P127", "bonds_angstrom": {"P139": 2.257, "Ga119": 2.448, "In113": 2.554, "In129": 2.59}, "bond_angles_degrees": [103.9, 104.3, 109.3, 111.7, 111.8, 115.1], "iao_charge": -0.14, "iao_charge_in_the_clean_stack": -0.23}, {"atom": "P123", "bonds_angstrom": {"P139": 2.233, "Ga120": 2.403, "In115": 2.584, "In132": 2.591}, "bond_angles_degrees": [99.6, 107.9, 108.2, 109.1, 110.6, 119.5], "iao_charge": -0.14, "iao_charge_in_the_clean_stack": -0.23}, {"atom": "P143", "bonds_angstrom": {"P139": 2.249, "Ga152": 2.45, "In130": 2.548, "In145": 2.582}, "bond_angles_degrees": [104.9, 105.7, 109.6, 110.4, 110.9, 114.7], "iao_charge": -0.14, "iao_charge_in_the_clean_stack": -0.23}, {"atom": "P139", "bonds_angstrom": {"P123": 2.233, "P143": 2.249, "P127": 2.257}, "bond_angles_degrees": [105.8, 106.7, 108.3], "iao_charge": 0.12, "iao_charge_in_the_clean_stack": -0.23}, {"atom": "In131", "bonds_angstrom": {"P142": 2.575, "P125": 2.593, "P124": 2.631, "In147": 2.972}, "bond_angles_degrees": [99.5, 99.6, 99.9, 100.7, 100.9, 148.1], "iao_charge": 0.16, "iao_charge_in_the_clean_stack": 0.3}, {"atom": "In147", "bonds_angstrom": {"P157": 2.566, "P141": 2.588, "P155": 2.621, "In131": 2.972}, "bond_angles_degrees": [98.1, 100.4, 100.6, 100.8, 101.4, 147.6], "iao_charge": 0.17, "iao_charge_in_the_clean_stack": 0.3}, {"atom": "Ga151", "bonds_angstrom": {"P156": 2.306, "P159": 2.319, "P144": 2.323}, "bond_angles_degrees": [117.1, 117.4, 117.7], "iao_charge": 0.25, "iao_charge_in_the_clean_stack": 0.16}], "distances_across_the_defect_angstrom": {"P123–P139": 2.23, "P143–P139": 2.25, "P127–P139": 2.26, "P127–P123": 3.58, "P123–P143": 3.6, "P127–P143": 3.65}, "new_bonds_angstrom": {"P123–P139": 2.23, "P127–P139": 2.26, "In131–In147": 2.97, "P139–P143": 2.25}, "broken_bonds_angstrom": {"In131–P139": 3.76, "P139–In147": 3.77, "P139–Ga151": 4.52}, "largest_move_of_a_host_atom_angstrom": {"within 5 Å": 2.45, "beyond": 0.21}, "localised_orbitals": [{"eV": 1.49, "spin": "both", "filling": 0.0, "share_on_the_near_atoms": 0.5, "largest_shares": {"P139": 0.1, "P127": 0.08, "P143": 0.06, "P123": 0.04}}], "included_correction_for_periodic_images_eV": 0.05, "near_atoms_angstrom": {"P139": [-0.03, 0.08, -0.05], "P127": [1.28, -1.18, -1.37], "P143": [1.29, 1.39, 1.22], "P123": [-1.15, 1.45, -1.42], "In131": [-2.73, -2.51, 0.4], "In147": [-2.75, -0.42, 2.51], "Ga119": [-0.03, -2.73, -2.74], "Ga152": [-0.06, 2.74, 2.76], "In145": [2.8, -0.04, 2.75], "In129": [2.82, -2.74, 0.01], "In115": [-2.81, 0.02, -2.8], "In132": [-2.83, 2.82, 0.0], "In113": [2.88, 0.12, -2.88], "In130": [2.86, 2.9, -0.09], "Ga120": [0.07, 2.94, -2.86], "Ga151": [0.17, -3.14, 3.1], "P124": [-1.33, -4.04, -1.22], "P155": [-1.37, 1.2, 4.04], "P159": [1.29, -1.45, 4.22], "P144": [1.31, -4.24, 1.4], "P125": [-4.3, -1.38, -1.34], "P141": [-4.3, 1.35, 1.42], "P142": [-4.35, -4.23, 1.41], "P157": [-4.36, -1.46, 4.21], "P156": [-1.38, -4.36, 4.31]}}, "change of HSE06's formation energy in a cell of twice the area, eV": 0.16, "higher_forms_without_the_electronic_search": {"r²SCAN": [{"eV_higher": 0.32, "net_spin_moment_mu_B": 0, "new_bonds_angstrom": {"In113–In129": 2.96, "P123–P127": 2.27, "P127–P139": 2.27, "P127–P143": 2.24}, "broken_bonds_angstrom": {"In113–P127": 3.8, "Ga119–P127": 4.54, "P127–In129": 3.76}}, {"eV_higher": 2.04, "net_spin_moment_mu_B": 0}]}}, {"charge": "0", "formation_energy_eV": {"HSE06": 3.8, "HISS": 4.37, "r²SCAN": 3.72}, "in_HSE06": {"net_spin_moment_mu_B": 1, "atoms": [{"atom": "P127", "bonds_angstrom": {"P139": 2.258, "Ga119": 2.442, "In113": 2.549, "In129": 2.606}, "bond_angles_degrees": [103.7, 105.1, 109.3, 111.5, 111.5, 114.9], "iao_charge": -0.14, "iao_charge_in_the_clean_stack": -0.23}, {"atom": "P123", "bonds_angstrom": {"P139": 2.239, "Ga120": 2.4, "In115": 2.581, "In132": 2.599}, "bond_angles_degrees": [99.8, 107.7, 108.0, 109.0, 110.8, 119.6], "iao_charge": -0.14, "iao_charge_in_the_clean_stack": -0.23}, {"atom": "P143", "bonds_angstrom": {"P139": 2.25, "Ga152": 2.452, "In130": 2.547, "In145": 2.596}, "bond_angles_degrees": [104.6, 106.3, 108.8, 110.2, 111.0, 115.3], "iao_charge": -0.14, "iao_charge_in_the_clean_stack": -0.23}, {"atom": "P139", "bonds_angstrom": {"P123": 2.239, "P143": 2.25, "P127": 2.258}, "bond_angles_degrees": [105.8, 106.5, 107.8], "iao_charge": 0.13, "iao_charge_in_the_clean_stack": -0.23}, {"atom": "Ga151", "bonds_angstrom": {"P156": 2.385, "P159": 2.397, "P144": 2.429}, "bond_angles_degrees": [105.9, 107.4, 108.3], "iao_charge": 0.0, "iao_charge_in_the_clean_stack": 0.16}, {"atom": "In131", "bonds_angstrom": {"P142": 2.577, "P125": 2.599, "P124": 2.635, "In147": 2.926}, "bond_angles_degrees": [100.2, 100.3, 100.7, 100.8, 101.7, 146.0], "iao_charge": 0.17, "iao_charge_in_the_clean_stack": 0.3}, {"atom": "In147", "bonds_angstrom": {"P157": 2.576, "P141": 2.629, "P155": 2.635, "In131": 2.926}, "bond_angles_degrees": [96.4, 98.6, 99.8, 100.5, 101.4, 150.4], "iao_charge": 0.18, "iao_charge_in_the_clean_stack": 0.3}], "distances_across_the_defect_angstrom": {"P123–P139": 2.24, "P143–P139": 2.25, "P127–P139": 2.26, "P127–P123": 3.59, "P123–P143": 3.6, "P127–P143": 3.64}, "new_bonds_angstrom": {"P123–P139": 2.24, "P127–P139": 2.26, "In131–In147": 2.93, "P139–P143": 2.25}, "broken_bonds_angstrom": {"In131–P139": 3.75, "P139–In147": 3.7, "P139–Ga151": 4.1}, "largest_move_of_a_host_atom_angstrom": {"within 5 Å": 2.42, "beyond": 0.22}, "hirshfeld_spins": {"Ga151": 0.34, "In131": 0.09, "P159": 0.07, "P144": 0.06}, "hyperfine_couplings_MHz": [{"atom": "Ga151", "isotope": "Ga-69", "isotropic": 2038.1, "principal_values": [1967.1, 1968.7, 2178.5]}, {"atom": "In131", "isotope": "In-115", "isotropic": 1022.1, "principal_values": [993.6, 1009.4, 1063.4]}, {"atom": "P159", "isotope": "P-31", "isotropic": 163.2, "principal_values": [142.0, 145.5, 202.1]}, {"atom": "P156", "isotope": "P-31", "isotropic": 132.8, "principal_values": [116.9, 120.0, 161.4]}], "localised_orbitals": [{"eV": 0.65, "spin": "up", "filling": 1.0, "share_on_the_near_atoms": 0.47, "largest_shares": {"Ga151": 0.28, "In131": 0.09, "P159": 0.07, "P144": 0.06}}, {"eV": 1.51, "spin": "down", "filling": 0.0, "share_on_the_near_atoms": 0.48, "largest_shares": {"Ga151": 0.23, "In131": 0.09, "P159": 0.06, "In147": 0.05}}, {"eV": 1.63, "spin": "up", "filling": 0.0, "share_on_the_near_atoms": 0.44, "largest_shares": {"P139": 0.09, "P127": 0.08, "P123": 0.05, "P143": 0.04}}, {"eV": 1.64, "spin": "down", "filling": 0.0, "share_on_the_near_atoms": 0.43, "largest_shares": {"P139": 0.09, "P127": 0.07, "P123": 0.05, "P143": 0.04}}], "included_correction_for_periodic_images_eV": -0.01, "near_atoms_angstrom": {"P139": [-0.05, 0.07, -0.03], "P127": [1.27, -1.19, -1.36], "P143": [1.29, 1.38, 1.23], "P123": [-1.16, 1.45, -1.41], "In147": [-2.7, -0.47, 2.49], "In131": [-2.76, -2.49, 0.37], "Ga119": [-0.04, -2.73, -2.73], "Ga152": [-0.06, 2.74, 2.76], "In145": [2.79, -0.06, 2.78], "In129": [2.8, -2.77, 0.05], "In115": [-2.82, 0.03, -2.78], "In132": [-2.83, 2.82, 0.02], "Ga151": [-0.14, -2.82, 2.87], "In113": [2.87, 0.12, -2.85], "In130": [2.86, 2.91, -0.07], "Ga120": [0.06, 2.94, -2.84], "P155": [-1.35, 1.19, 4.03], "P124": [-1.33, -4.03, -1.21], "P144": [1.27, -4.2, 1.46], "P159": [1.3, -1.48, 4.23], "P141": [-4.29, 1.34, 1.43], "P125": [-4.34, -1.38, -1.37], "P157": [-4.34, -1.48, 4.2], "P142": [-4.35, -4.23, 1.42], "P156": [-1.32, -4.33, 4.29]}}, "change of HSE06's formation energy in a cell of twice the area, eV": 0.08, "higher_forms_without_the_electronic_search": {"r²SCAN": [{"eV_higher": 0.15, "net_spin_moment_mu_B": 1, "new_bonds_angstrom": {"In115–In132": 2.92, "P123–P127": 2.27, "P123–P139": 2.24, "P123–P143": 2.27}, "broken_bonds_angstrom": {"In115–P123": 3.8, "Ga120–P123": 4.11, "P123–In132": 3.69}}]}}, {"charge": "−1", "formation_energy_eV": {"HSE06": 4.88, "HISS": 5.71, "r²SCAN": 4.53}, "in_HSE06": {"net_spin_moment_mu_B": 0, "atoms": [{"atom": "P127", "bonds_angstrom": {"P139": 2.264, "Ga119": 2.447, "In113": 2.549, "In129": 2.613}, "bond_angles_degrees": [104.1, 105.0, 109.5, 110.8, 112.2, 114.5], "iao_charge": -0.15, "iao_charge_in_the_clean_stack": -0.23}, {"atom": "P123", "bonds_angstrom": {"P139": 2.242, "Ga120": 2.399, "In115": 2.58, "In132": 2.618}, "bond_angles_degrees": [100.0, 107.0, 108.3, 110.0, 110.3, 119.5], "iao_charge": -0.14, "iao_charge_in_the_clean_stack": -0.23}, {"atom": "P143", "bonds_angstrom": {"P139": 2.258, "Ga152": 2.46, "In130": 2.544, "In145": 2.607}, "bond_angles_degrees": [104.6, 106.2, 108.2, 109.9, 111.3, 115.9], "iao_charge": -0.16, "iao_charge_in_the_clean_stack": -0.23}, {"atom": "P139", "bonds_angstrom": {"P123": 2.242, "P143": 2.258, "P127": 2.264}, "bond_angles_degrees": [105.7, 106.6, 107.6], "iao_charge": 0.15, "iao_charge_in_the_clean_stack": -0.23}, {"atom": "In131", "bonds_angstrom": {"P125": 2.557, "P142": 2.593, "P124": 2.637, "In147": 2.861}, "bond_angles_degrees": [98.5, 99.2, 103.4, 104.3, 113.4, 132.8], "iao_charge": 0.1, "iao_charge_in_the_clean_stack": 0.3}, {"atom": "In147", "bonds_angstrom": {"P157": 2.645, "P155": 2.707, "Ga151": 2.778, "In131": 2.861}, "bond_angles_degrees": [85.7, 95.0, 96.9, 102.2, 106.4, 161.2], "iao_charge": 0.13, "iao_charge_in_the_clean_stack": 0.3}, {"atom": "Ga151", "bonds_angstrom": {"P159": 2.389, "P156": 2.406, "P144": 2.521, "In147": 2.778}, "bond_angles_degrees": [98.7, 103.3, 103.9, 106.5, 110.2, 133.0], "iao_charge": -0.04, "iao_charge_in_the_clean_stack": 0.16}, {"atom": "P141", "bonds_angstrom": {"Ga133": 2.359, "Ga150": 2.396, "In132": 2.501}, "bond_angles_degrees": [102.4, 105.3, 106.9], "iao_charge": -0.26, "iao_charge_in_the_clean_stack": -0.23}], "distances_across_the_defect_angstrom": {"P123–P139": 2.24, "P143–P139": 2.26, "P127–P139": 2.26, "P127–P123": 3.59, "P123–P143": 3.61, "P127–P143": 3.65}, "new_bonds_angstrom": {"P123–P139": 2.24, "P127–P139": 2.26, "In131–In147": 2.86, "P139–P143": 2.26, "In147–Ga151": 2.78}, "broken_bonds_angstrom": {"In131–P139": 3.77, "P139–In147": 3.46, "P139–Ga151": 4.05, "P141–In147": 3.0}, "largest_move_of_a_host_atom_angstrom": {"within 5 Å": 2.39, "beyond": 0.24}, "localised_orbitals": [{"eV": 0.77, "spin": "both", "filling": 1.0, "share_on_the_near_atoms": 0.49, "largest_shares": {"Ga151": 0.15, "In131": 0.15, "In147": 0.1, "P141": 0.06}}], "included_correction_for_periodic_images_eV": 0.04, "near_atoms_angstrom": {"P139": [-0.08, 0.07, -0.01], "P127": [1.24, -1.21, -1.34], "P143": [1.28, 1.37, 1.24], "P123": [-1.19, 1.44, -1.39], "In147": [-2.28, -0.83, 2.5], "In131": [-2.86, -2.46, 0.22], "Ga119": [-0.07, -2.74, -2.73], "Ga152": [-0.06, 2.75, 2.78], "In129": [2.76, -2.78, 0.08], "In145": [2.81, -0.06, 2.79], "In115": [-2.84, 0.03, -2.78], "Ga151": [-0.23, -2.63, 3.0], "In113": [2.84, 0.11, -2.82], "In132": [-2.88, 2.79, 0.08], "Ga120": [0.03, 2.94, -2.81], "In130": [2.84, 2.92, -0.05], "P155": [-1.34, 1.19, 4.03], "P124": [-1.37, -4.06, -1.26], "P144": [1.17, -4.11, 1.51], "P141": [-4.22, 1.24, 1.52], "P159": [1.39, -1.46, 4.32], "P125": [-4.45, -1.35, -1.45], "Ga133": [-5.63, 0.08, 0.03], "P157": [-4.25, -1.47, 4.15], "P142": [-4.35, -4.24, 1.38], "P156": [-1.29, -4.34, 4.32], "Ga150": [-5.61, 2.76, 2.75]}}, "change of HSE06's formation energy in a cell of twice the area, eV": 0.06, "higher_forms_without_the_electronic_search": {"HSE06": [{"eV_higher": 0.18, "net_spin_moment_mu_B": 2}], "r²SCAN": [{"eV_higher": 0.02, "net_spin_moment_mu_B": 0, "new_bonds_angstrom": {"P123–P143": 2.28, "P127–P143": 2.25, "In130–In145": 2.87, "P139–P143": 2.27, "In145–Ga152": 2.79}, "broken_bonds_angstrom": {"In130–P143": 3.74, "P137–In145": 2.98, "P143–In145": 3.45, "P143–Ga152": 4.04}}, {"eV_higher": 0.07, "net_spin_moment_mu_B": 0, "new_bonds_angstrom": {"In115–In132": 2.85, "Ga120–In132": 2.81, "P123–P127": 2.27, "P123–P139": 2.24, "P123–P143": 2.28}, "broken_bonds_angstrom": {"In115–P123": 3.84, "Ga120–P123": 4.01, "P123–In132": 3.51}}]}}, {"charge": "−2", "formation_energy_eV": {"HSE06": 5.27, "HISS": 6.09, "r²SCAN": 4.57}, "in_HSE06": {"net_spin_moment_mu_B": 1, "atoms": [{"atom": "P127", "bonds_angstrom": {"Ga119": 2.339, "In113": 2.5, "In129": 2.54}, "bond_angles_degrees": [100.7, 105.4, 108.4], "iao_charge": -0.22, "iao_charge_in_the_clean_stack": -0.23}, {"atom": "P123", "bonds_angstrom": {"Ga120": 2.34, "In115": 2.5, "In132": 2.54}, "bond_angles_degrees": [100.8, 105.5, 108.5], "iao_charge": -0.21, "iao_charge_in_the_clean_stack": -0.23}, {"atom": "P143", "bonds_angstrom": {"Ga152": 2.329, "In145": 2.493, "In130": 2.493}, "bond_angles_degrees": [99.0, 103.6, 103.9], "iao_charge": -0.31, "iao_charge_in_the_clean_stack": -0.23}, {"atom": "P139", "bonds_angstrom": {"Ga151": 2.329, "In147": 2.493, "In131": 2.493}, "bond_angles_degrees": [99.0, 103.6, 103.9], "iao_charge": -0.31, "iao_charge_in_the_clean_stack": -0.23}], "distances_across_the_defect_angstrom": {"P143–P139": 3.49, "P127–P123": 3.52, "P127–P139": 3.56, "P123–P143": 3.56, "P127–P143": 3.81, "P123–P139": 3.81}, "largest_move_of_a_host_atom_angstrom": {"within 5 Å": 0.22, "beyond": 0.05}, "hirshfeld_spins": {"P123": 0.29, "P127": 0.29, "P122": 0.05, "P126": 0.05}, "hyperfine_couplings_MHz": [{"atom": "P123", "isotope": "P-31", "isotropic": 443.2, "principal_values": [331.3, 334.0, 664.2]}, {"atom": "P127", "isotope": "P-31", "isotropic": 440.2, "principal_values": [330.3, 333.0, 657.3]}, {"atom": "P126", "isotope": "P-31", "isotropic": 11.7, "principal_values": [-11.6, -11.0, 57.7]}, {"atom": "P122", "isotope": "P-31", "isotropic": 11.6, "principal_values": [-11.6, -11.0, 57.3]}], "localised_orbitals": [{"eV": -0.02, "spin": "up", "filling": 1.0, "share_on_the_near_atoms": 0.44, "largest_shares": {"P143": 0.15, "P139": 0.11, "In130": 0.03, "In131": 0.03}}, {"eV": 0.0, "spin": "down", "filling": 1.0, "share_on_the_near_atoms": 0.56, "largest_shares": {"P139": 0.2, "P143": 0.18, "In131": 0.04, "In130": 0.04}}, {"eV": 0.03, "spin": "up", "filling": 1.0, "share_on_the_near_atoms": 0.5, "largest_shares": {"P123": 0.1, "P127": 0.09, "P143": 0.09, "P139": 0.09}}, {"eV": 0.12, "spin": "down", "filling": 1.0, "share_on_the_near_atoms": 0.57, "largest_shares": {"P127": 0.11, "P123": 0.11, "P143": 0.1, "P139": 0.09}}, {"eV": 0.76, "spin": "down", "filling": 0.0, "share_on_the_near_atoms": 0.69, "largest_shares": {"P123": 0.25, "P127": 0.24, "P126": 0.05, "P122": 0.04}}], "included_correction_for_periodic_images_eV": 0.15, "near_atoms_angstrom": {"P143": [1.13, 1.33, 1.32], "P139": [-1.13, -1.33, 1.32], "P127": [1.15, -1.33, -1.41], "P123": [-1.15, 1.33, -1.41], "In129": [2.74, -2.75, -0.03], "In132": [-2.74, 2.76, -0.03], "In145": [2.74, 0.08, 2.76], "In147": [-2.74, -0.08, 2.76], "In131": [-2.75, -2.77, 0.08], "In130": [2.75, 2.77, 0.08], "In113": [2.78, -0.03, -2.79], "In115": [-2.78, 0.03, -2.79], "Ga151": [-0.09, -2.81, 2.79], "Ga152": [0.09, 2.81, 2.79], "Ga119": [0.02, -2.82, -2.81], "Ga120": [-0.02, 2.82, -2.81], "P155": [-1.29, 1.43, 4.22]}}, "change of HSE06's formation energy in a cell of twice the area, eV": 0.08, "higher_forms_without_the_electronic_search": {"r²SCAN": [{"eV_higher": 1.18, "net_spin_moment_mu_B": 1, "new_bonds_angstrom": {"P127–P143": 2.23, "In130–In145": 2.87, "P139–P143": 2.22, "In145–Ga152": 2.8}, "broken_bonds_angstrom": {"In130–P143": 3.76, "P137–In145": 2.97, "P143–In145": 2.96, "P143–Ga152": 3.93}}, {"eV_higher": 1.31, "net_spin_moment_mu_B": 1, "new_bonds_angstrom": {"In115–In132": 2.86, "Ga120–In132": 2.81, "P123–P139": 2.24, "P123–P143": 2.22}, "broken_bonds_angstrom": {"In115–P123": 3.82, "Ga120–P123": 3.9, "P123–In132": 2.97}}]}}, {"charge": "−3", "formation_energy_eV": {"HSE06": 5.9, "HISS": 6.89, "r²SCAN": 5.06}, "in_HSE06": {"net_spin_moment_mu_B": 0, "atoms": [{"atom": "P127", "bonds_angstrom": {"Ga119": 2.318, "In113": 2.483, "In129": 2.491}, "bond_angles_degrees": [99.0, 103.6, 104.9], "iao_charge": -0.3, "iao_charge_in_the_clean_stack": -0.23}, {"atom": "P123", "bonds_angstrom": {"Ga120": 2.318, "In115": 2.483, "In132": 2.491}, "bond_angles_degrees": [99.0, 103.6, 105.0], "iao_charge": -0.3, "iao_charge_in_the_clean_stack": -0.23}, {"atom": "P143", "bonds_angstrom": {"Ga152": 2.325, "In145": 2.483, "In130": 2.496}, "bond_angles_degrees": [99.0, 103.5, 105.1], "iao_charge": -0.29, "iao_charge_in_the_clean_stack": -0.23}, {"atom": "P139", "bonds_angstrom": {"Ga151": 2.325, "In147": 2.483, "In131": 2.496}, "bond_angles_degrees": [99.1, 103.5, 105.1], "iao_charge": -0.29, "iao_charge_in_the_clean_stack": -0.23}], "distances_across_the_defect_angstrom": {"P143–P139": 3.47, "P127–P139": 3.5, "P123–P143": 3.5, "P127–P123": 3.52, "P123–P139": 3.75, "P127–P143": 3.75}, "largest_move_of_a_host_atom_angstrom": {"within 5 Å": 0.22, "beyond": 0.06}, "localised_orbitals": [{"eV": 0.21, "spin": "both", "filling": 1.0, "share_on_the_near_atoms": 0.59, "largest_shares": {"P139": 0.2, "P143": 0.18, "In130": 0.04, "In131": 0.04}}, {"eV": 0.29, "spin": "both", "filling": 1.0, "share_on_the_near_atoms": 0.56, "largest_shares": {"P143": 0.11, "P127": 0.1, "P123": 0.1, "P139": 0.09}}, {"eV": 0.55, "spin": "both", "filling": 1.0, "share_on_the_near_atoms": 0.63, "largest_shares": {"P123": 0.2, "P127": 0.2, "P122": 0.05, "P126": 0.05}}], "included_correction_for_periodic_images_eV": 0.33, "near_atoms_angstrom": {"P139": [-1.13, -1.31, 1.32], "P143": [1.13, 1.32, 1.32], "P127": [1.14, -1.34, -1.33], "P123": [-1.14, 1.34, -1.33], "In147": [-2.75, -0.08, 2.74], "In131": [-2.74, -2.76, 0.07], "In145": [2.75, 0.08, 2.74], "In130": [2.74, 2.76, 0.07], "In115": [-2.75, 0.09, -2.75], "In113": [2.75, -0.09, -2.75], "In132": [-2.76, 2.78, -0.09], "In129": [2.76, -2.78, -0.09], "Ga151": [-0.08, -2.8, 2.77], "Ga152": [0.08, 2.8, 2.77], "Ga119": [0.09, -2.81, -2.77], "Ga120": [-0.09, 2.81, -2.77], "P155": [-1.3, 1.43, 4.22]}}, "change of HSE06's formation energy in a cell of twice the area, eV": -0.01}], "charges_tried_and_not_held": {"r²SCAN": {"−4": "an electron lay in the stack's own empty states, wholly or in part"}}, "agreement_of_the_functionals": {"formation_energies_of_one_sign": "5 of 5"}, "run_times": ["r²SCAN relaxation in our DFT code (192 atoms): 93 s on 16 vCPUs (AMD EPYC).", "search of the defect's forms with the learned potential PET-MAD, 2 runs (191 atoms): 146 to 166 s each on 16 vCPUs (AMD EPYC, Intel Xeon).", "r²SCAN single point with a search for lower states in our DFT code (192 atoms): 129 s on 32 vCPUs (AMD EPYC).", "r²SCAN rough single points on the proposed forms in our DFT code, 8 runs (191 atoms): 202 to 298 s each on 16 vCPUs (AMD EPYC 9755, Intel Xeon 6975P-C).", "r²SCAN relaxation in our DFT code, 53 runs (191 to 192 atoms): 11 to 30 s each on one H100.", "relaxations with a learned potential, and not DFT, 10 runs (191 atoms): 3 to 14 s each on one shared H100.", "r²SCAN single point with a search for lower states in our DFT code, 6 runs (191 atoms): 14 to 35 s each on one H100.", "HSE06 relaxation in our DFT code (192 atoms): 200 s on 32 vCPUs (AMD EPYC).", "HSE06 single point with a search for lower states in our DFT code (192 atoms): 57 s on one H200.", "HSE06 relaxation in our DFT code, 13 runs (191 to 384 atoms): 17 to 110 s each on one H100.", "HSE06 single point with a search for lower states in our DFT code, 12 runs (191 atoms): 47 to 118 s each on one H100.", "HISS single point with a search for lower states in our DFT code, 5 runs (191 atoms): 63 to 82 s each on one H100.", "HISS single point with a search for lower states in our DFT code (192 atoms): 77 s on one H200.", "TASK single point with a search for lower states in our DFT code, 5 runs (191 atoms): 14 to 17 s each on one H100.", "TASK single point with a search for lower states in our DFT code (192 atoms): 100 s on 32 vCPUs (AMD EPYC)."]}